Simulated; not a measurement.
{"material": "PtSSe on PdS₂", "family": "stacked monolayers of transition-metal dichalcogenides", "design": {"first": "PdS2", "second": "PtSSe"}, "what": "The band offsets of one monolayer on another. The barrier for an electron is the second sheet's conduction edge less the first's, and for a hole the first's valence edge less the second's. Where a sheet's two faces are of different elements, the one named last faces the other sheet. A polar sheet's free structure may be given either way up. No sheet's stability was tested. Structures are Cartesian, in Å.", "method": "The programs are VASP 6.6.1 (our patched build r9) and our DFT code, both without spin polarisation. Each free sheet is relaxed in r²SCAN+rVV10 in VASP, within its structure type, after a rough relaxation in PBEsol. Its band edges against the vacuum are from HSE06 in VASP, plus a shift by spin–orbit coupling. Its r²SCAN edges, which are given for comparison, are also VASP's, without the coupling. For PdS₂, the spin–orbit shift is from r²SCAN in VASP. For PtSSe, the spin–orbit shift is from r²SCAN in VASP. The rise in the vacuum level across PtSSe is from HSE06 in VASP, without the coupling. A slightly strained common cell gives the spacing, the binding and the dipole that joining makes, which is added to the offsets. The stack is relaxed in r²SCAN+rVV10 in VASP, with no dipole correction, and then in our DFT code, with a dipole correction, to forces of 0.03 eV/Å. Its binding and dipole are from single points in r²SCAN+rVV10 in our DFT code, with a dipole correction and without spin–orbit coupling. The common cell stands for a twisted or incommensurate stack, on which the spacing and binding depend. The sheets' mixing of states and screening of each other are left out, as are excitons, and an alloy is one ordered cell. The check against measurements used only VASP, with spin–orbit shifts from r²SCAN, so the steps in our DFT code are untested against measurement.", "check_against_measurements": {"summary": "Five measured barriers for electrons, all between dichalcogenides of Mo, W or Pt, were missed by 0.07 eV on average, and the difference between two that share a sheet by 0.13 eV, against 0.29 for predicting no change. Three are differences of excitons' energies that neglect their binding, so are probably too small (Baranowski 2017, Catanzaro 2023, Zhao 2024), one is converted from a valence offset (Li 2021, with Goryca 2019's gaps), and the only one from tunnelling spectra was missed by 0.26 eV (Zhang 2025). No polar sheet, no sheet of Zr, Hf or Pd, and no gap or binding energy was checked.", "properties": {"barrier for electrons": {"bar": "missed, with only five measured junctions and four independent changes, where it asks for six of each (their error in a change was 0.13 eV, against 0.29 for predicting none)", "least_change_taken_as_resolved": "0.3 eV"}}, "failed": {"barrier for holes": "an error in a change of 1.12 eV, against a bar of 0.35 and 1.07 for predicting no change, mostly through three doubtful measurements among nine"}}, "caution": "Some of these results are doubtful; see the notes after them.", "first": {"name": "PdS2", "formula": "PdS2", "structure_type": "pentagons, like PdSe₂", "edges_against_the_facing_vacuum_eV": {"r2SCAN": {"valence": -5.717, "conduction": -4.298}, "HSE06": {"valence": -6.219, "conduction": -3.982}, "HSE06_with_spin_orbit_shift": {"valence": -6.212, "conduction": -3.998}}, "edges_in_this_cell's_zone": ["0.41 Å⁻¹ from Γ", "0.81 Å⁻¹ from Γ"], "gap_eV": 2.214, "least_direct_gap_eV": 2.674, "vacuum_rise_from_far_to_facing_side_eV": -0.0, "before_relaxing": {"symbols": ["Pd", "Pd", "S", "S", "S", "S"], "cell": [[5.4168, 0.0, 0.0], [0.0, 5.5388, 0.0], [0.0, 0.0, 15.3176]], "positions": [[0.0, 0.0, 7.6588], [2.7084, 2.7694, 7.6588], [2.112552, -0.636962, 7.0], [-2.112552, 0.636962, 8.3176], [0.595848, 2.132438, 7.0], [-0.595848, -2.132438, 8.3176]]}, "relaxed": {"symbols": ["Pd", "Pd", "S", "S", "S", "S"], "cell": [[5.40475, 0.0, 0.0], [0.0, 5.522563, 0.0], [0.0, 0.0, 15.2937]], "positions": [[0.0, 0.0, 7.64685], [2.702375, 2.761282, 7.64685], [2.150235, 4.914822, 7.0], [3.254515, 0.607741, 8.2937], [0.55214, 2.15354, 7.0], [4.85261, 3.369023, 8.2937]]}}, "second": {"name": "PtSSe", "formula": "PtSeS", "structure_type": "octahedra, like CdI₂", "edges_against_the_facing_vacuum_eV": {"r2SCAN": {"valence": -5.9, "conduction": -4.115}, "HSE06": {"valence": -6.179, "conduction": -3.911}, "HSE06_with_spin_orbit_shift": {"valence": -6.042, "conduction": -3.931}}, "edges_in_this_cell's_zone": ["Γ", "0.45 Å⁻¹ from Γ"], "gap_eV": 2.111, "least_direct_gap_eV": 2.29, "vacuum_rise_from_far_to_facing_side_eV": -0.744, "before_relaxing": {"symbols": ["S", "Pt", "Se"], "cell": [[3.4463, 0.0, 0.0], [-1.72315, 2.984583, 0.0], [0.0, 0.0, 16.970596]], "positions": [[-0.0, 1.989722, 7.0], [0.0, 0.0, 8.359818], [1.72315, 0.994861, 9.970596]]}, "relaxed": {"symbols": ["S", "Pt", "Se"], "cell": [[3.606292, 0.0, 0.0], [-1.803146, 3.12314, 0.0], [0.0, 0.0, 16.576884]], "positions": [[-0.0, 2.082093, 7.0], [-0.0, 0.0, 8.224162], [1.803146, 1.041047, 9.576884]]}}, "alignment": "type II, with electrons in PdS₂ and holes in PtSSe, 1.99 eV apart", "barriers_from_first_into_second_eV": {"electron": 0.124, "hole": -0.228}, "stack": {"principal_strains": [[0.0004, -0.0052], [0.0052, -0.0004]], "spacing_A": 3.14, "rigid_binding_meV_per_A2": 16.85, "rise_of_second_sheet_by_the_dipole_eV": 0.057, "before_relaxing": {"symbols": ["Pd", "Pd", "S", "S", "S", "S", "Pd", "Pd", "S", "S", "S", "S", "Pd", "Pd", "S", "S", "S", "S", "Pd", "Pd", "S", "S", "S", "S", "Pd", "Pd", "S", "S", "S", "S", "Pd", "Pd", "S", "S", "S", "S", "Pd", "Pd", "S", "S", "S", "S", "Pd", "Pd", "S", "S", "S", "S", "S", "Pt", "Se", "S", "Pt", "Se", "S", "Pt", "Se", "S", "Pt", "Se", "S", "Pt", "Se", "S", "Pt", "Se", "S", "Pt", "Se", "S", "Pt", "Se", "S", "Pt", "Se", "S", "Pt", "Se", "S", "Pt", "Se", "S", "Pt", "Se", "S", "Pt", "Se", "S", "Pt", "Se", "S", "Pt", "Se", "S", "Pt", "Se", "S", "Pt", "Se", "S", "Pt", "Se", "S", "Pt", "Se", "S", "Pt", "Se", "S", "Pt", "Se"], "cell": [[10.814188, 0.0, 0.0], [5.407093, 21.976414, 0.0], [0.0, 0.0, 21.209584]], "positions": [[10.814187, 16.48231, 7.64685], [8.11064, 13.735258, 7.64685], [8.66302, 11.592816, 7.0], [7.558261, 15.877701, 8.2937], [10.261808, 14.339868, 7.0], [5.959473, 13.130649, 8.2937], [10.814188, 10.988207, 7.64685], [8.110641, 8.241155, 7.64685], [8.66302, 6.098713, 7.0], [7.558261, 10.383598, 8.2937], [10.261808, 8.845765, 7.0], [5.959473, 7.636546, 8.2937], [10.814188, 5.494103, 7.64685], [8.110641, 2.747051, 7.64685], [8.663021, 0.604609, 7.0], [7.558261, 4.889494, 8.2937], [10.261809, 3.351661, 7.0], [5.959474, 2.142442, 8.2937], [5.407093, 16.48231, 7.64685], [13.517735, 13.735258, 7.64685], [3.255926, 11.592816, 7.0], [12.965355, 15.877701, 8.2937], [4.854714, 14.339868, 7.0], [11.366567, 13.130649, 8.2937], [5.407093, 10.988207, 7.64685], [2.703547, 8.241155, 7.64685], [3.255926, 6.098713, 7.0], [12.965355, 10.383598, 8.2937], [4.854714, 8.845765, 7.0], [11.366567, 7.636546, 8.2937], [5.407094, 5.494103, 7.64685], [2.703547, 2.747051, 7.64685], [3.255927, 0.604609, 7.0], [2.151167, 4.889494, 8.2937], [4.854714, 3.351661, 7.0], [0.552379, 2.142442, 8.2937], [5.407094, 0.0, 7.64685], [8.11064, 19.229361, 7.64685], [8.66302, 17.086919, 7.0], [7.55826, 21.371805, 8.2937], [10.261808, 19.833972, 7.0], [5.959472, 18.624752, 8.2937], [0.0, 0.0, 7.64685], [13.517734, 19.229361, 7.64685], [14.070114, 17.086919, 7.0], [12.965355, 21.371805, 8.2937], [15.668902, 19.833972, 7.0], [11.366567, 18.624752, 8.2937], [11.124188, 8.541967, 14.209584], [12.926552, 9.588463, 12.985422], [11.124187, 10.634959, 11.6327], [9.321824, 5.40248, 14.209584], [11.124188, 6.448975, 12.985422], [9.321823, 7.495471, 11.6327], [7.519459, 2.262992, 14.209584], [9.321823, 3.309488, 12.985422], [7.519458, 4.355983, 11.6327], [11.124187, 21.099918, 14.209584], [7.519459, 0.17, 12.985422], [5.717094, 1.216496, 11.6327], [12.926552, 17.96043, 14.209584], [14.728917, 19.006926, 12.985422], [12.926551, 20.053422, 11.6327], [11.124188, 14.820943, 14.209584], [12.926552, 15.867438, 12.985422], [11.124187, 16.913934, 11.6327], [9.321823, 11.681455, 14.209584], [11.124188, 12.727951, 12.985422], [9.321822, 13.774446, 11.6327], [7.519459, 8.541967, 14.209584], [9.321823, 9.588463, 12.985422], [7.519458, 10.634959, 11.6327], [5.717094, 5.40248, 14.209584], [7.519459, 6.448975, 12.985422], [5.717093, 7.495471, 11.6327], [3.91473, 2.262992, 14.209584], [5.717094, 3.309488, 12.985422], [3.914729, 4.355983, 11.6327], [7.519458, 21.099918, 14.209584], [3.914729, 0.17, 12.985422], [2.112364, 1.216496, 11.6327], [9.321823, 17.96043, 14.209584], [11.124187, 19.006926, 12.985422], [9.321822, 20.053422, 11.6327], [7.519458, 14.820943, 14.209584], [9.321823, 15.867438, 12.985422], [7.519458, 16.913934, 11.6327], [5.717094, 11.681455, 14.209584], [7.519458, 12.727951, 12.985422], [5.717093, 13.774446, 11.6327], [3.914729, 8.541967, 14.209584], [5.717094, 9.588463, 12.985422], [3.914728, 10.634959, 11.6327], [2.112365, 5.40248, 14.209584], [3.914729, 6.448975, 12.985422], [2.112364, 7.495471, 11.6327], [11.124189, 2.262992, 14.209584], [2.112365, 3.309488, 12.985422], [11.124188, 4.355983, 11.6327], [14.728917, 21.099918, 14.209584], [0.31, 0.17, 12.985422], [9.321823, 1.216496, 11.6327], [5.717093, 17.96043, 14.209584], [7.519458, 19.006926, 12.985422], [5.717093, 20.053422, 11.6327], [3.914729, 14.820943, 14.209584], [5.717093, 15.867438, 12.985422], [14.728916, 16.913934, 11.6327], [12.926553, 11.681455, 14.209584], [3.914729, 12.727951, 12.985422], [12.926552, 13.774446, 11.6327]]}, "relaxed": {"symbols": ["Pd", "Pd", "S", "S", "S", "S", "Pd", "Pd", "S", "S", "S", "S", "Pd", "Pd", "S", "S", "S", "S", "Pd", "Pd", "S", "S", "S", "S", "Pd", "Pd", "S", "S", "S", "S", "Pd", "Pd", "S", "S", "S", "S", "Pd", "Pd", "S", "S", "S", "S", "Pd", "Pd", "S", "S", "S", "S", "S", "Pt", "Se", "S", "Pt", "Se", "S", "Pt", "Se", "S", "Pt", "Se", "S", "Pt", "Se", "S", "Pt", "Se", "S", "Pt", "Se", "S", "Pt", "Se", "S", "Pt", "Se", "S", "Pt", "Se", "S", "Pt", "Se", "S", "Pt", "Se", "S", "Pt", "Se", "S", "Pt", "Se", "S", "Pt", "Se", "S", "Pt", "Se", "S", "Pt", "Se", "S", "Pt", "Se", "S", "Pt", "Se", "S", "Pt", "Se", "S", "Pt", "Se"], "cell": [[10.814188, 0.0, 0.0], [5.407093, 21.976414, 0.0], [0.0, 0.0, 21.216457]], "positions": [[11.079841, 16.418152, 7.888076], [8.400774, 13.659334, 7.599707], [8.955784, 11.569731, 6.761934], [7.842827, 15.729827, 8.449494], [10.548196, 14.339665, 7.025457], [6.271034, 12.997814, 8.234344], [11.072847, 10.920817, 7.479834], [8.411247, 8.167855, 7.417454], [8.96023, 5.981169, 6.895129], [7.86382, 10.311896, 8.028505], [10.56715, 8.767117, 6.776151], [6.27923, 7.624879, 8.145466], [11.078032, 5.441978, 7.711162], [8.401802, 2.705181, 7.880759], [8.951828, 0.527906, 7.345716], [7.871726, 4.912529, 8.336826], [10.563216, 3.244369, 7.208548], [6.268079, 2.149628, 8.591779], [5.681082, 16.398984, 7.918567], [13.783501, 13.661203, 7.731462], [3.517227, 11.559425, 6.940082], [13.218747, 15.758179, 8.518055], [5.105986, 14.316809, 7.102456], [11.60512, 13.024098, 8.262559], [5.674752, 10.907863, 7.507864], [2.966748, 8.178509, 7.614684], [3.515666, 5.998516, 7.087643], [13.199929, 10.323172, 8.194193], [5.08766, 8.767928, 6.859465], [11.59162, 7.635663, 8.216548], [5.680389, 5.444218, 7.735363], [2.964148, 2.70914, 8.033085], [3.520354, 0.544359, 7.465951], [2.388797, 4.907602, 8.477787], [5.093723, 3.266239, 7.269896], [0.791645, 2.135943, 8.657678], [5.680707, -0.0406, 8.093359], [8.381953, 19.16267, 8.078331], [8.937658, 17.071171, 7.274118], [7.809641, 21.306723, 8.753697], [10.520528, 19.805051, 7.422859], [6.23645, 18.505892, 8.686555], [16.490826, 21.923079, 8.086595], [13.794396, 19.170385, 8.056096], [14.345769, 17.054559, 7.318437], [13.255818, 21.336461, 8.694442], [15.949105, 19.77445, 7.429041], [11.641214, 18.537082, 8.651642], [10.913953, 8.599026, 13.993319], [12.721099, 9.634618, 12.781319], [10.916451, 10.695117, 11.42533], [9.125585, 5.482106, 14.066549], [10.915472, 6.496568, 12.809858], [9.099529, 7.522434, 11.440591], [7.340258, 2.329974, 14.198304], [9.11499, 3.357252, 12.9137], [7.277082, 4.356948, 11.580837], [10.924144, 21.132174, 14.261337], [7.315214, 0.211262, 13.019721], [5.493807, 1.22682, 11.6924], [12.736041, 17.963962, 14.216479], [14.525081, 19.054289, 13.004462], [12.698034, 20.09713, 11.70106], [10.918514, 14.811212, 14.110365], [12.7245, 15.906638, 12.933001], [10.911429, 16.980635, 11.631405], [9.114547, 11.698806, 14.017281], [10.916058, 12.765259, 12.821351], [9.112415, 13.853712, 11.505777], [7.332646, 8.594678, 14.030031], [9.112058, 9.631434, 12.773584], [7.286012, 10.697063, 11.470734], [5.521056, 5.482594, 14.122195], [7.310922, 6.494618, 12.843942], [5.490527, 7.528183, 11.514518], [3.682166, 2.330859, 14.210229], [5.509119, 3.348159, 12.982234], [3.739331, 4.362389, 11.590238], [7.289505, 21.144756, 14.243064], [3.704479, 0.205049, 13.039057], [1.928792, 1.241969, 11.66084], [9.097365, 17.960036, 14.215986], [10.916339, 19.035046, 13.034749], [9.136442, 20.092857, 11.692557], [7.309682, 14.824432, 14.122698], [9.11114, 15.900423, 12.933383], [7.31475, 17.00093, 11.633334], [5.516799, 11.718706, 14.057862], [7.307761, 12.775838, 12.836973], [5.498537, 13.878982, 11.539601], [3.688078, 8.604255, 14.045072], [5.508651, 9.637284, 12.835782], [3.732868, 10.704098, 11.47648], [1.878737, 5.481177, 14.087846], [3.707217, 6.49319, 12.875405], [1.934854, 7.516979, 11.472925], [10.911819, 2.350679, 14.16526], [1.902469, 3.360431, 12.927307], [10.918021, 4.374485, 11.524098], [14.533473, 21.150664, 14.230935], [0.100862, 0.224093, 12.996332], [9.103355, 1.240726, 11.626203], [5.509473, 17.991965, 14.207773], [7.307449, 19.054577, 13.005881], [5.506895, 20.125536, 11.66279], [3.708552, 14.834653, 14.128975], [5.508673, 15.919782, 12.943905], [14.525932, 17.001186, 11.617637], [12.710007, 11.69816, 14.029646], [3.710756, 12.776561, 12.857074], [12.729687, 13.856283, 11.531039]]}}, "notes_on_the_results": {"warnings": ["One barrier is too near zero for this method to settle the type of alignment.", "In this cell PdS₂ ripples by 0.7 Å from crest to trough, in r²SCAN+rVV10. The spacing is between the faces' mean heights, and the binding is against the sheets held in that shape."]}, "run_times": ["relaxation in r²SCAN+rVV10, in our DFT code (111 atoms): 285 s on 16 vCPUs (Intel Xeon).", "single point in r²SCAN+rVV10, in our DFT code, 3 runs (48 to 111 atoms): 22 to 51 s each on 16 vCPUs (AMD EPYC)."]}